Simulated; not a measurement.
{"formula": "CuScO2", "space_group": "R-3m", "property": "point defect", "of": {"defect": "Cl on O's site"}, "method": {"name": "HSE06 supercell at one k-point, with the atoms held where r²SCAN left them after a search in PBEsol, and corrected for its size", "program": "VASP 6.6.1, with our DFT code for the band gap and the permittivities, and pydefect 0.10.1 for the correction", "known_error": "Twenty donors' levels were 0.13 eV from measured ones on average, but the eight deeper than 0.1 eV were 0.3 off and the worst 1.2."}, "notes": ["Charges from +1 to −1 were calculated, in a supercell of 60 atoms whose images lie 9.6 Å apart. There, at one mean-value k-point, away from Γ, VASP relaxed ten defect structures with PBEsol, and then, with r²SCAN, the best at each charge that the defect held. A relaxation stops, often at its first step in the second functional, once it is predicted to gain under 4 meV more in the first or 8 meV in the second, and that gain is counted. One that runs out of steps may have up to 50 meV left. The size correction (after Kumagai and Oba) uses a static permittivity of 8.0 to 14.8 by axis.", "Only the nearest neighbours are listed, so longer bonds may be left out.", "The remaining notes are on the crystal's structure and ground state.", "r²SCAN binds monovalent Cu in oxides too weakly against divalent Cu and the metal, by about 0.1 eV for each Cu atom in our test against measurement. So it makes Cu₂O unstable against CuO and Cu, though the real one is stable.", "r²SCAN puts Cu's and Ag's filled d levels too high, so such a compound's gap is typically 0.8 to 1.5 eV too narrow, and can close."], "caution": "Some of these results are doubtful; see the notes after them.", "structure": {"cell": {"a": 3.216, "c": 17.031}, "sites": [["Cu", "3a", 0, 0, 0], ["Sc", "3b", 0, 0, 0.5], ["O", "6c", 0, 0, 0.107]], "relaxed_in": "r²SCAN", "starting_structure": "a measured one from the Crystallography Open Database"}, "values": {"host_band_gap_eV": 3.6, "stable_charges": null, "transition_levels": [{"charges": "+1/-1", "above_valence_band_eV": null, "below_conduction_band_eV": null}]}, "ground_state": {"method": "r²SCAN", "program": "our DFT code", "energy_above_hull_meV_per_atom": 12, "magnetic_order": "none"}, "notes_on_the_results": {"notes": ["VASP then ran HSE06 on two of the defect's structures and on the perfect cell, with the atoms held. Those are the states that were stable in r²SCAN or might become so, and the hybrid hasn't tested any other charge. The valence-band top is the perfect cell's highest level, moved by r²SCAN's step from its k-point to the true top, and the gap of 3.6 eV is HSE06's by our DFT code.", "As the Fermi level rises through the gap, the defect's charge seems to go from +1 to −1. (+1/−1) isn't settled: at a charge of 0, the search for a trapped electron found only one that has at most a quarter of its orbital on any one atom, and whose depth this method can't give. Such a carrier can still be a small polaron that one atom shares with its neighbours. By r²SCAN or r²SCAN+rVV10, with the self-interaction taken out, most that we examined had over two thirds of their orbital on seven atoms. Whatever that state's energy, the charges +1 and −1 cross 2.97 eV above the valence-band top and 0.63 eV below the conduction-band bottom, so the donor level is at least that deep. The charge of −1 may not be stable at all, since the state at a charge of 0 may lie lower.", "Counting from the valence-band top, the study from r²SCAN's energies, in the same gap, has (+1/−1) unsettled at 2.79 eV.", "At a charge of +1, it has 1 Cu at 2.20 Å and 3 Sc at 2.59 to 2.66 Å, where O had 1 Cu at 1.82 Å and 3 Sc at 2.12 Å, and lies 0.6 Å off the site, and one Cu atom has moved 1.3 Å off its site. At a charge of −1, it has 1 Cu at 2.23 Å and 3 Sc at 2.55 to 2.67 Å, where O had 1 Cu at 1.82 Å and 3 Sc at 2.12 Å, and lies 0.7 Å off the site, and one Cu atom has moved 1.2 Å off its site.", "HSE06 often makes so wide a gap too narrow, by a few tenths of an eV or, in the widest, by over 2 eV, so levels may lie further from one edge or both than is given, and one just inside the true gap may be missed."]}, "run_times": {"this_property": ["Our DFT code, r²SCAN single point (4 atoms, 196 k-points): 3 s on 4 vCPUs (AMD EPYC).", "Our DFT code, HSE06 single point with band energies, 2 runs (4 atoms, 196 k-points): 7 s (bands at 1 k-point) and 23 s (bands at 3 k-points) on 16 vCPUs (AMD EPYC).", "Our DFT code, r²SCAN single point with band energies (4 atoms, 432 k-points, bands at 4 k-points): 3 s on 4 vCPUs (AMD EPYC).", "Our DFT code, r²SCAN DFPT Γ-point phonons, permittivity and Born charges with their ground state (4 atoms, 338 k-points, further k-points of its own for the field's response): 13 s on 4 vCPUs (AMD EPYC).", "pydefect, finite-size charge corrections, 16 runs: 2 to 3 s each on 4 vCPUs, summing to 39 s.", "Its runs, timed or not, include those on the perfect crystal, and the semilocal search for the defect's structures."]}}